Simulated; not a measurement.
{"formula": "Co5(P2O7)4", "space_group": "P-1", "property": "band gap", "method": {"name": "HSE06, without phonons or spin–orbit coupling", "program": "dft", "known_error": "In our tests on 44 magnetic insulators of 3d metals, HSE06 missed the measured gap, mostly an edge of absorption, by 0.7 eV on average, and was usually too wide."}, "notes": ["Whether the gap is direct is judged in the zone of the magnetic cell, which is twice as large as the crystal's primitive cell and folds its bands.", "HSE06 can hold up moments and open a false gap in a compound that is really a metal, as many with one d electron or a mixed valence are.", "The remaining notes are on the crystal's structure and ground state.", "r²SCAN+U can choose the wrong magnetic order, or give one to a crystal that really has none."], "caution": "The crystal's structure or ground state is in some doubt; see the notes after the results.", "structure": {"cell": {"a": 6.512, "b": 8.095, "c": 10.098, "alpha": 71.89, "beta": 88.9, "gamma": 85.96}, "sites": [["Co", "1a", 0, 0, 0], ["Co", "2i", 0.1595, 0.3717, 0.9421], ["Co", "2i", 0.2223, 0.3854, 0.3828], ["P", "2i", 0.0253, 0.2465, 0.6834], ["P", "2i", 0.2211, 0.0559, 0.2541], ["P", "2i", 0.3051, 0.6795, 0.6998], ["P", "2i", 0.3357, 0.704, 0.9879], ["O", "2i", 0.0396, 0.9326, 0.3282], ["O", "2i", 0.0933, 0.2047, 0.8361], ["O", "2i", 0.1323, 0.5615, 0.7522], ["O", "2i", 0.131, 0.147, 0.1048], ["O", "2i", 0.1616, 0.6209, 0.3473], ["O", "2i", 0.169, 0.5704, 0.0315], ["O", "2i", 0.1956, 0.304, 0.5798], ["O", "2i", 0.2061, 0.1952, 0.3295], ["O", "2i", 0.2545, 0.879, 0.999], ["O", "2i", 0.2447, 0.8446, 0.5808], ["O", "2i", 0.3857, 0.7324, 0.8269], ["O", "2i", 0.4189, 0.9556, 0.2625], ["O", "2i", 0.4628, 0.3573, 0.9368], ["O", "2i", 0.4843, 0.5997, 0.6369]], "relaxed_in": "r²SCAN+U (U = 2.3 eV on Co)", "starting_structure": "a calculated one from the Materials Project"}, "values": {"band_gap_eV": 0.26, "gap_type": "direct", "least_direct_gap_eV": 0.26, "sizes_of_the_largest_moments_within_atomic_spheres_μB": {"Co": 3.08, "O": 0.52}}, "ground_state": {"method": "r²SCAN+U", "program": "dft", "energy_above_hull_meV_per_atom": 132, "band_gap_eV": 0.09, "magnetic_order": "antiferromagnetic", "kind_of_order_is_decided_in_this_method": false}, "notes_on_the_results": {"notes": ["The remaining notes are on the crystal's structure and ground state.", "Started from a learned potential's guess instead, DFT relaxes the crystal into another form, with space group P-1 and 13.27 Å³ per atom, which is 3 meV per atom lower."]}, "run_times": {"this_property": ["HSE06 single point with band energies, 3 runs (82 atoms, 4 k-points, spin-polarised): from 5.1 min (bands at 8 k-points) to 8.0 min (bands at 7 k-points) on 32 vCPUs (Intel Xeon), summing to 20 min.", "PBEsol+U single point, 2 runs (82 atoms, 4 k-points, spin-polarised): 15 to 20 s each on 16 vCPUs.", "PBEsol+U search for the lowest filling of the orbitals (82 atoms, 4 k-points, spin-polarised, light settings): 5.6 min on 16 vCPUs (Intel Xeon).", "Together these used 12 vCPU-hours."]}}